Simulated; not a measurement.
{"formula": "LaBiO2S", "space_group": "P2_1/m", "property": "large polarons", "method": {"name": "r²SCAN, by Fröhlich's model and Feynman's solution of it, from the band masses, the Born charges and the vibrations at Γ", "program": "dft", "known_error": "In our tests on six simple semiconductors and halides, the electrons' coupling lay within 20% of the value that follows from measurements in five (listed by Devreese, arXiv:cond-mat/0004497) and was half of it in CuCl (whose measured phonon we took from memory), and holes, edges of d or f bands and compounds of Pb, Bi or Po weren't tested."}, "notes": ["Spin–orbit coupling is left out. Where an edge is made of the levels of Bi, other than s levels, it can change that carrier's mass severalfold, and the other values change with the mass.", "Masses are in electron masses, at the polar phonons' energy from each band edge, and α is the Fröhlich coupling. The model leaves out short-range forces, which can trap a carrier whatever its α.", "Here k is in the reciprocal vectors of the cell that is given.", "The remaining notes are on the crystal's structure and ground state.", "Without spin–orbit coupling, the gap in r²SCAN of a compound of Pb, Bi or Po can be far wider than the real one, as it is in PbTe and Bi₂Te₃.", "With spin–orbit coupling a gap in r²SCAN is usually too narrow, so it needn't be nearer the real one than the gap without."], "values": {"electron_frohlich_coupling": 2.47, "electron_polaron_binding_meV": 115, "electron_polaron_mass_m_e": 1.7, "hole_frohlich_coupling": 3.1, "hole_polaron_binding_meV": 145, "hole_polaron_mass_m_e": 2.9, "mean_longitudinal_polar_phonon_meV": 45}, "structure": {"cell": {"a": 6.617, "b": 4.132, "c": 7.788, "beta": 106.93}, "sites": [["La", "2e", 0.2023, 0.25, 0.4309], ["Bi", "2e", 0.1867, 0.25, 0.919], ["O", "2e", 0.9801, 0.25, 0.1033], ["O", "2e", 0.9846, 0.25, 0.6383], ["S", "2e", 0.5616, 0.25, 0.2874]], "relaxed_in": "r²SCAN", "starting_structure": "a calculated one from the Alexandria database"}, "ground_state": {"method": "r²SCAN", "program": "dft", "energy_above_hull_meV_per_atom": 43, "magnetic_order": "none"}, "notes_on_the_results": {"notes": ["ε∞ is 5.91 and ε₀ is 28.1, and 1/ε∞ − 1/ε₀, as a mean over directions, is 0.133. The longitudinal polar modes that screen most lie between 25 and 65 meV.", "Electrons, at a point near k = (0.32, 0.37, 0.28): the conductivity mass is 0.92, and α uses ⟨√m⟩² = 1.1. Summed over the polar modes, α is 2.47, and with a mean phonon of 45 meV the length √(ħ/2mω) is 8.8 Å. The polaron is bound by 115 meV, and its mass is 1.7. With the band's anisotropy, the coupling adds to the polaron's mass, to first order, as α = 2.96 would in a round band. By direction and band, the masses run from about 0.57 to 4.1 or more, so one mass stands for them only roughly. At 0.30 Å⁻¹ from this edge the band is still within 0.03 eV of it, where even the heaviest fitted mass would put it 0.08 eV away. So the band is flatter along that way than the model takes it to be, or has another valley there, and these carriers' values are rough.", "Holes, at the zone-boundary point k = (0, 0, 0.5): the conductivity mass is 1.1, and α uses ⟨√m⟩² = 1.6. Summed over the polar modes, α is 3.10, and with a mean phonon of 45 meV the length √(ħ/2mω) is 7.2 Å. The polaron is bound by 145 meV, and its mass is 2.9. With the band's anisotropy, the coupling adds to the polaron's mass, to first order, as α = 4.69 would in a round band. By direction and band, the masses run from about 0.36 to 5.1 or more, so one mass stands for them only roughly.", "Each band within 0.12 eV of an edge is calculated out to 0.4 Å⁻¹ from it, and interpolated smoothly between the calculated directions. The conductivity mass is from the carriers' mean squared speed in those bands, by Boltzmann's weights. Their kT is set to two fifths of the phonons' energy, so that a parabolic band's current would be carried at that energy.", "For the coupling and the range of masses, a band is taken as a parabola in each direction, which understates α and the polaron's mass where it flattens further out. Where it doesn't reach the phonons' energy, the parabola is fitted where it comes nearest to that, and is rough. In the coupling, a split-off band counts by its Boltzmann factor at 300 K, or is left out if it's over 0.04 eV away and flat in some direction. A polaron's mass is the conductivity mass times the factor that Feynman's whole solution gives for the ellipsoid that best fits its band."]}, "run_times": {"this_property": ["r²SCAN DFPT Γ-point phonons, permittivity and Born charges with their ground state (10 atoms, 50 k-points, further k-points of its own for the field's response): 33 s on 16 vCPUs (Intel Xeon).", "r²SCAN single point with band energies, 2 runs (10 atoms, 50 k-points): 15 s (bands at 392 k-points) and 18 s (bands at 105 k-points) on 16 vCPUs (Intel Xeon).", "r²SCAN single point with band energies, 2 runs (10 atoms, 50 k-points, bands at 8 k-points): 6 to 7 s each on 4 vCPUs (Intel Xeon).", "r²SCAN single point with band energies (10 atoms, 50 k-points, bands at 169 k-points): 35 s on 4 vCPUs (Intel Xeon).", "Together these used 21 vCPU-minutes."]}}